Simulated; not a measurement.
{"material": "amorphous Ta₆₂Hf₂₀Ba₁₈ oxide", "family": "amorphous high-κ oxides", "design": {"base": "Ta", "second": "Ba", "second_percent": 18, "third": "Hf", "third_percent": 20, "fourth": null, "fourth_percent": 0, "nitrogen": 0}, "nominal_atomic_percent": {"Ba": 5.75, "Hf": 6.39, "O": 68.05, "Ta": 19.81}, "method": "One cell of this glass, which learned potentials quenched from the melt and DFT then relaxed. One cell's values scatter about the glass's. Springs kept the hot anions from pairing. So fast a quench leaves more disorder than a real glass has, and the composition may really crystallise or unmix. VASP then calculated the cells in r²SCAN+rVV10 at one k-point, without spin. A cell counts as relaxed if no force is over 0.15 eV/Å. A learned potential proposes how the ions follow a strain or a field, and directions in which it slides are pinned. That can leave one cell's modulus a fifth too high. The moduli are Voigt's averages, an upper bound. Neighbours are counted within 1.32 times the cation's usual distance to its three nearest anions, and their means are over the cations. The mean bond length averages each kind of bond's median. The formation energy is from the elements' crystals and molecules, whose runs had their own cutoff and k-meshes, with no correction. The electrons' responses are plain r²SCAN's. The spectrum is of independent electrons on a finer mesh, with the empty bands raised by HSE06's shift. Tauc's line is fitted where α is 30,000 to 200,000 per cm, and no gap is given where it ends well below the cells' lowest transitions. The index is at 633 nm, from ε∞ in a finite field, with that spectrum's dispersion.", "check_against_measurements": {"summary": "Against measurements on dense films and bulk glasses of oxides and oxynitrides, this method's mean error, and its root-mean-square error in a change, were: density 1% low and 5% (45 cases); Young's modulus 18% low and 21% (29 cases); index 1% high and 3% (34 cases); dielectric constant κ 3% low and 37% (76 cases); Tauc gap 13% low and 23% (31 cases, and 1 with no value). Over amorphous materials of all sorts, they were 1% high and 2% for 50 bond lengths, and 1% high and 13% for 53 coordination numbers. No formation energy or thermal conductivity was compared.", "properties": {"density": {"bar": "met", "least_change_taken_as_resolved": "12%"}, "Young's modulus": {"bar": "missed, with an error in a change of 21% (23% among films), against a bar of 11% and 64% for predicting no change", "least_change_taken_as_resolved": "26%"}, "refractive index": {"bar": "missed, with an error in a change of 4.1% among films, against a bar of 3.5% and 19% for predicting no change", "least_change_taken_as_resolved": "7%"}, "dielectric constant κ": {"bar": "missed, with an error in a change of 37% (45% among films), against a bar of 15% and 90% for predicting no change", "least_change_taken_as_resolved": "57%"}, "Tauc gap": {"bar": "missed, with an error in a change of 23%, against a bar of 9% and 39% for predicting no change", "least_change_taken_as_resolved": "26%"}, "mean bond length": {"bar": "missed, with an error in a change of 2.7% among films, against a bar of 2% and 22% for predicting no change", "least_change_taken_as_resolved": "4%"}, "mean coordination number": {"bar": "missed, with an error in a change of 13% (15% among films), against a bar of 10% and 69% for predicting no change", "least_change_taken_as_resolved": "17%"}}}, "atoms_in_the_cell": {"Ba": 6, "Hf": 7, "O": 70, "Ta": 20}, "density_g_per_cm3": 7.394, "youngs_modulus_gpa": 78.872, "mean_coordination": 6.121, "mean_bond_length_angstrom": 2.2, "formation_energy_ev_per_atom": -3.247, "static_dielectric_constant": 15.591, "refractive_index": 1.99, "tauc_gap_ev": 4.877, "bulk_modulus_gpa": 62.613, "shear_modulus_gpa": 30.569, "electronic_dielectric_constant": 3.824, "hse06_gap_between_levels_at_gamma_ev": 4.592, "failures": [], "structure_from_the_learned_potential": {"cubic_cell_side_angstrom": 11.576, "positions_angstrom": {"Ba": [[7.253, 7.445, 1.775], [9.802, 9.653, 9.929], [1.346, 4.547, 2.142], [1.153, 3.764, 6.358], [9.468, 9.423, 5.68], [1.337, 0.386, 0.126]], "Hf": [[7.829, 1.26, 10.752], [8.646, 11.36, 1.901], [9.394, 1.393, 7.18], [4.638, 5.716, 3.926], [3.917, 1.009, 6.22], [6.021, 3.546, 6.057], [3.052, 10.675, 3.542]], "O": [[9.092, 4.429, 3.078], [9.508, 7.202, 3.036], [5.61, 7.626, 4.331], [5.414, 6.596, 8.57], [3.76, 3.9, 3.554], [1.688, 2.822, 10.289], [0.155, 5.916, 4.083], [3.121, 4.66, 8.381], [9.253, 7.838, 7.903], [5.944, 2.092, 10.587], [7.523, 7.602, 10.639], [4.119, 8.162, 6.868], [2.25, 0.733, 7.224], [2.113, 6.609, 6.374], [0.351, 11.192, 5.569], [5.103, 0.251, 7.711], [7.805, 2.819, 0.603], [11.377, 6.076, 7.659], [4.089, 2.913, 6.292], [4.489, 10.695, 5.126], [2.624, 2.251, 1.677], [0.367, 8.553, 3.311], [6.815, 11.518, 0.688], [7.589, 5.049, 7.116], [2.726, 6.208, 3.958], [9.335, 0.363, 0.076], [2.108, 6.99, 1.393], [5.732, 9.371, 9.062], [7.93, 2.541, 6.015], [8.958, 6.803, 5.509], [9.202, 5.088, 9.011], [11.286, 1.819, 7.317], [10.369, 0.21, 2.674], [3.731, 9.528, 1.936], [4.76, 5.457, 6.016], [11.116, 6.773, 0.912], [10.074, 11.143, 7.647], [4.725, 6.678, 2.142], [3.957, 11.497, 11.202], [7.674, 0.024, 6.589], [7.705, 10.871, 3.772], [2.795, 8.879, 4.525], [0.086, 9.168, 0.45], [6.657, 4.749, 10.262], [4.522, 0.207, 2.435], [7.97, 1.753, 3.002], [5.448, 8.972, 0.227], [0.942, 9.575, 7.775], [5.569, 2.721, 1.886], [5.828, 1.658, 4.9], [10.113, 4.604, 5.908], [9.152, 9.413, 1.555], [9.647, 0.914, 5.117], [3.114, 1.125, 4.32], [6.6, 9.331, 6.523], [2.548, 7.223, 8.702], [7.622, 11.31, 9.366], [8.53, 2.332, 9.013], [2.554, 8.604, 11.11], [0.374, 11.54, 9.495], [6.435, 4.367, 4.022], [0.46, 2.462, 4.111], [4.541, 6.77, 11.076], [0.117, 7.788, 9.614], [0.189, 8.041, 5.926], [6.077, 3.203, 7.988], [1.468, 5.607, 10.871], [4.028, 4.074, 11.432], [6.768, 4.933, 1.365], [1.319, 11.36, 2.972]], "Ta": [[7.467, 3.598, 2.534], [2.616, 4.32, 10.191], [11.524, 0.704, 4.102], [3.857, 6.307, 7.549], [0.928, 7.664, 7.778], [0.989, 7.576, 11.265], [6.515, 10.742, 7.961], [5.843, 7.775, 10.059], [9.884, 5.635, 4.37], [5.029, 10.808, 0.822], [5.891, 3.62, 0.04], [1.463, 7.487, 4.621], [3.74, 7.776, 0.935], [7.62, 0.939, 4.778], [3.953, 2.162, 2.864], [0.545, 11.509, 7.682], [7.573, 4.056, 8.765], [9.45, 6.09, 7.398], [5.07, 8.914, 5.536], [10.692, 8.279, 1.963]]}}, "structure_relaxed_by_dft": {"cubic_cell_side_angstrom": 11.523, "positions_angstrom": {"Ba": [[7.247, 7.393, 1.791], [9.719, 9.593, 9.912], [1.342, 4.497, 2.143], [1.183, 3.741, 6.319], [9.41, 9.373, 5.612], [1.333, 0.348, 0.152]], "Hf": [[7.812, 1.266, 10.678], [8.581, 11.308, 1.881], [9.333, 1.398, 7.135], [4.638, 5.69, 3.906], [3.9, 1.008, 6.22], [6.0, 3.555, 6.019], [3.043, 10.625, 3.545]], "O": [[9.053, 4.439, 3.044], [9.504, 7.255, 3.108], [5.611, 7.589, 4.301], [5.425, 6.545, 8.514], [3.727, 3.886, 3.539], [1.62, 2.792, 10.229], [0.172, 5.892, 4.077], [3.1, 4.623, 8.331], [9.241, 7.825, 7.872], [5.922, 2.083, 10.531], [7.528, 7.569, 10.598], [4.1, 8.134, 6.878], [2.235, 0.763, 7.213], [2.122, 6.585, 6.346], [0.393, 11.144, 5.531], [5.082, 0.271, 7.718], [7.785, 2.828, 0.577], [11.337, 6.018, 7.641], [4.07, 2.917, 6.25], [4.481, 10.684, 5.128], [2.623, 2.21, 1.68], [0.433, 8.554, 3.292], [6.793, 11.473, 0.663], [7.535, 5.022, 7.085], [2.726, 6.179, 3.927], [9.313, 0.398, 0.088], [2.086, 6.959, 1.404], [5.692, 9.325, 9.042], [7.899, 2.534, 5.95], [8.876, 6.76, 5.51], [9.14, 5.073, 8.999], [11.225, 1.82, 7.286], [10.334, 0.055, 2.677], [3.727, 9.482, 1.938], [4.764, 5.432, 5.986], [11.022, 6.792, 0.931], [10.026, 11.082, 7.576], [4.724, 6.622, 2.121], [3.937, 11.449, 11.143], [7.628, 0.038, 6.545], [7.637, 10.791, 3.739], [2.864, 8.824, 4.543], [0.102, 9.168, 0.456], [6.553, 4.769, 10.21], [4.523, 0.196, 2.449], [7.967, 1.724, 2.952], [5.438, 8.91, 0.237], [0.983, 9.536, 7.727], [5.552, 2.717, 1.881], [5.787, 1.678, 4.816], [10.077, 4.588, 5.896], [9.056, 9.364, 1.494], [9.604, 0.895, 5.068], [3.066, 1.115, 4.328], [6.56, 9.287, 6.482], [2.538, 7.17, 8.698], [7.617, 11.256, 9.307], [8.505, 2.33, 8.956], [2.545, 8.565, 11.057], [0.339, 11.457, 9.473], [6.41, 4.364, 3.984], [0.427, 2.465, 4.031], [4.507, 6.722, 11.013], [0.094, 7.771, 9.572], [0.174, 7.986, 5.9], [6.063, 3.131, 7.939], [1.415, 5.575, 10.842], [3.957, 4.041, 11.401], [6.736, 4.918, 1.33], [1.332, 11.315, 2.925]], "Ta": [[7.443, 3.57, 2.481], [2.557, 4.286, 10.136], [11.476, 0.688, 4.066], [3.838, 6.273, 7.519], [0.924, 7.628, 7.755], [0.978, 7.536, 11.218], [6.478, 10.674, 7.92], [5.837, 7.714, 10.015], [9.837, 5.625, 4.353], [5.009, 10.752, 0.818], [5.82, 3.616, 0.037], [1.461, 7.451, 4.587], [3.727, 7.733, 0.938], [7.571, 0.922, 4.738], [3.945, 2.14, 2.888], [0.532, 11.46, 7.66], [7.508, 4.043, 8.744], [9.409, 6.06, 7.379], [5.006, 8.868, 5.496], [10.647, 8.322, 1.959]]}}, "run_times": ["melt and quench on the learned potential PET-MAD-S 1.6 (with VASP's single points, to correct its pressure), 6 runs (100 to 103 atoms): 8,567 to 13,854 s each on 4 vCPUs (AMD EPYC).", "r²SCAN+rVV10 relaxation in VASP, 6 runs (100 to 103 atoms): 1,043 to 2,296 s each on 16 vCPUs (AMD EPYC, Intel Xeon).", "r²SCAN response to a field in VASP, 4 runs (100 to 103 atoms): 2,799 to 5,391 s each on 16 vCPUs (AMD EPYC).", "r²SCAN+rVV10 force constants in VASP, 4 runs (100 to 103 atoms): 835 to 1,564 s each on 16 vCPUs (AMD EPYC).", "r²SCAN+rVV10 elastic constants in VASP, 4 runs (100 to 103 atoms): 1,218 to 2,255 s each on 16 vCPUs (AMD EPYC).", "HSE06 levels in VASP, 4 runs (100 to 103 atoms): 410 to 593 s each on 16 vCPUs (AMD EPYC, Intel Xeon).", "r²SCAN optical spectrum in VASP, 4 runs (100 to 103 atoms): 755 to 1,106 s each on 16 vCPUs (AMD EPYC).", "r²SCAN response to a field in VASP (again, by damped steps, as the Born charges had missed their sum rule) (103 atoms): 8,530 s on 16 vCPUs (AMD EPYC).", "r²SCAN+rVV10 elastic constants in VASP, with no result, 2 runs: 1,332 to 1,913 s each on 16 vCPUs (AMD EPYC, Intel Xeon)."]}